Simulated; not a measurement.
{"formula": "Ca2Au3Al2", "space_group": "Cmcm", "property": "Mössbauer parameters", "of": {"nucleus": "197Au"}, "method": {"name": "r²SCAN", "program": "dft", "known_error": "Those of linear gold(I) were 11 to 38% too small, and those of square-planar gold(III) up to 1.9 mm/s off, most of all where the measured one is near zero."}, "notes": ["Spin–orbit coupling is left out, which can move the gradients at and beside Au. In our tests it moved some heavy elements' by next to nothing, and Bi's in Bi₂Se₃ by over half.", "The line was fitted to shifts from −1.47 to +2.45 mm/s, so one outside that range may be further off."], "structure": {"cell": {"a": 4.276, "b": 19.018, "c": 7.343}, "sites": [["Ca", "4c", 0, 0.0578, 0.25], ["Ca", "4c", 0, 0.8519, 0.25], ["Au", "4c", 0, 0.2261, 0.25], ["Au", "8f", 0, 0.4319, 0.0509], ["Al", "8f", 0, 0.3025, 0.5571]], "relaxed_in": "r²SCAN", "starting_structure": "a guess, made by putting other elements into another crystal's structure, and relaxing or resizing it with learned potentials"}, "values": {"sites": {"Au1": {"isomer_shift_mm_per_s": null, "quadrupole_splitting_mm_per_s": 2.59, "Vzz_1e21_V_per_m2": 22.5, "asymmetry": 0.73, "Vzz_axis": "along b"}, "Au2": {"isomer_shift_mm_per_s": null, "quadrupole_splitting_mm_per_s": -3.48, "Vzz_1e21_V_per_m2": -30.7, "asymmetry": 0.66, "Vzz_axis": "at 14° to its shortest bond (to Al)"}}}, "ground_state": {"method": "r²SCAN", "program": "dft", "energy_above_hull_meV_per_atom": 0, "magnetic_order": "none"}, "notes_on_the_results": {"notes": ["The parameters are for atoms at rest. Velocities are for the γ ray of 77.3 keV. The splitting has the sign of eQVzz, for the ground level's tabulated quadrupole moment Q of +547 mb (Stone, IAEA, INDC(NDS)-0833, 2021). A site's number counts its element's sites in the structure's order.", "At Au1 the isomer shift comes out as +5.15 mm/s.", "At Au2 the isomer shift comes out as +5.91 mm/s.", "By Löwdin's projections in the DFT code, Au1's d orbitals hold 9.55 electrons, and dxy + dx²−y² − (dxz + dyz)/2 − dz² is −0.08, with z along the axis of Vzz; Au2's d orbitals hold 9.68 electrons, and dxy + dx²−y² − (dxz + dyz)/2 − dz² is +0.05, with z along the axis of Vzz. These counts move charge from anions to cations, so they compare only between sites with like neighbours, and to about 0.03 electron. A positive imbalance makes Vzz more positive, but uneven p orbitals, which aren't counted, often outweigh it.", "The isomer shift is against a source in Pt, from the density at the nucleus by a straight line that is fitted to the measured shifts of 12 sites. It misses those by nearly a fifth of their range, so the shift isn't given as a value."]}, "run_times": {"this_property": ["r²SCAN single point with electric field gradients (14 atoms, 756 k-points): 2.8 min on 4 vCPUs (Intel Xeon).", "r²SCAN single point with electric field gradients on a coarser k-mesh as a check (14 atoms, 320 k-points): 37 s on 4 vCPUs (Intel Xeon).", "r²SCAN single point (14 atoms, 320 k-points): 16 s on 16 vCPUs (AMD EPYC).", "Together these used 18 vCPU-minutes."]}}